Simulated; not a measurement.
{"formula": "Sr2AgSbO6", "space_group": "P2_1/c", "property": "Bader charges", "method": {"name": "r²SCAN, with Bader's analysis of the density", "program": "our DFT code", "known_error": "In our tests on over 100 crystals, our DFT code's and VASP's mean charges of an element differed by 0.01 e in the median, and by about 0.3 e at most, in perchlorates, where our DFT code's match a calculation with all the electrons."}, "notes": ["Sites are numbered by element in the order of the structure's list, and are given only where an element's atoms differ by 0.05 e or more.", "A Bader charge is not an oxidation state: in a salt it's usually smaller, and in an alloy it also counts how the atoms share the space.", "Our own script averages the atoms' charges, and gives any maximum of the density on a bond between two like atoms of a non-metal or metalloid to those atoms.", "The values leave out spin–orbit coupling.", "The remaining notes are on the crystal's structure and ground state.", "In our tests on oxides and fluorides of Cu or Ag that is beyond divalent, the gap in r²SCAN was typically 45 to 65% narrower than HSE06's, which may itself be too wide."], "values": {"mean_charges_e": {"Ag": 1.16, "Sr": 1.63, "Sb": 3.01, "O": -1.24}, "charges_of_unlike_sites_e": {"O1": -1.33, "O2": -1.19, "O3": -1.19}, "mean_basin_volumes_Å3": {"Ag": 15.7, "Sr": 16.6, "Sb": 9.2, "O": 13.9}}, "structure": {"cell": {"a": 5.26, "b": 5.475, "c": 10.874, "beta": 115.37}, "sites": [["Ag", "2a", 0, 0, 0], ["Sr", "4e", 0.2836, 0.0154, 0.7586], ["Sb", "2d", 0.5, 0, 0.5], ["O", "4e", 0.2238, 0.0053, 0.3114], ["O", "4e", 0.2971, 0.7414, 0.0672], ["O", "4e", 0.3227, 0.2351, 0.067]], "relaxed_in": "r²SCAN", "starting_structure": "a calculated one from the Alexandria database"}, "ground_state": {"method": "r²SCAN", "program": "our DFT code", "energy_above_hull_meV_per_atom": 46, "magnetic_order": "none"}, "run_times": {"this_property": ["Our DFT code, r²SCAN single point with Bader charges (20 atoms, 144 k-points): 13 s on 16 vCPUs (AMD EPYC)."]}}